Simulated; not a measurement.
{"formula": "Y5GaSe4", "space_group": "I4/m", "property": "electron–phonon coupling and superconductivity", "method": {"name": "Harmonic phonons and their coupling to the electrons by linear response in r²SCAN, without spin–orbit coupling, and then the isotropic Eliashberg equations, with an assumed μ* of 0.13, the conventional value (arXiv:cond-mat/9604124), which we take at the phonons' root mean square energy", "program": "dft", "known_error": "In our tests on 39 superconductors it gave 0.3 to 5.5 times the measured transition temperature, and typically 1.3 times, on 20 its λ was typically 1.5 times the value inferred from experiment, and a few metals that hardly superconduct, or don't, got transitions of up to 12 K."}, "notes": ["The mesh of phonons stands for a supercell 12 Å wide. The electrons' smearing of 0.4 eV, with which the phonons were calculated, can hide a weak charge-density wave. For the sums over the Fermi surface, the phonons and their coupling were interpolated onto a much denser mesh.", "A transition temperature of zero means that none was found down to 0.1 K."], "values": {"electron_phonon_coupling_lambda": 0.29, "lambda_by_the_element_that_moves": {"Y": 0.16, "Ga": 0.03, "Se": 0.11}, "three_lowest_branches_share_of_lambda_percent": 10, "most_strongly_coupled_share_of_the_zone_that_gives_half_of_lambda_percent": 46, "superconducting_temperature_K": 0.0, "superconducting_temperature_at_other_mu_star_K": {"0.10": 0, "0.16": 0}, "superconducting_temperature_anisotropic_K": 0.0, "sommerfeld_coefficient_with_phonon_enhancement_mJ_per_K2_per_mol_of_formula_units": 9.4, "states_of_both_spins_at_fermi_level_per_eV_per_atom": 0.31, "plasma_energy_eV": 3.8, "root_mean_square_fermi_speed_1e6_m_per_s": 0.66, "coupling_weighted_logarithmic_mean_phonon_energy_meV": 16, "coupling_weighted_root_mean_square_phonon_energy_meV": 18, "lambda_times_mean_square_phonon_energy_meV2": 91, "phonon_energy_below_which_half_of_lambda_lies_meV": 17, "highest_phonon_energy_meV": 26}, "structure": {"cell": {"a": 9.196, "c": 5.784}, "sites": [["Y", "2a", 0, 0, 0], ["Y", "8h", 0.2087, 0.4029, 0], ["Ga", "2b", 0, 0, 0.5], ["Se", "8h", 0.0971, 0.6974, 0]], "relaxed_in": "r²SCAN", "starting_structure": "a calculated one from the Alexandria database"}, "ground_state": {"method": "r²SCAN", "program": "dft", "energy_above_hull_meV_per_atom": 0, "magnetic_order": "none"}, "notes_on_the_results": {"notes": ["With an eighth of the points on the mesh for the Fermi surface, λ comes out within 1%. The full mesh's density of states is within 3% of the converged one. The phonons' own mesh wasn't refined."]}, "run_times": {"this_property": ["r²SCAN single point, 2 runs (10 atoms): 8 s (45 k-points) and 24 s (360 k-points) on 4 vCPUs (Intel Xeon).", "r²SCAN relaxation (10 atoms, 160 k-points, 2 steps): 7 s on 16 vCPUs (Intel Xeon).", "r²SCAN DFPT electron–phonon coupling with its ground state, Boltzmann resistivity and Eliashberg equations (10 atoms, 6×6×6 k-mesh, 2×2×2 q-mesh, 14×14×14 fine k- and q-mesh): 18 min on 60 vCPUs (Intel Xeon).", "Together these used 18 vCPU-hours."]}}